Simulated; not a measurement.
{"formula": "K2PuO4", "space_group": "I4/mmm", "property": "refractive index and optical absorption", "method": {"name": "r²SCAN by independent particles, moved to HSE06's gap, without excitons, local fields, phonons or spin–orbit coupling", "program": "dft", "known_error": "In our test on PbTe, whose gap spin–orbit coupling nearly closes, this method falsely made it a solar cell of 28% efficiency."}, "notes": ["Spin–orbit coupling, which is left out, splits a partly filled f shell, and may change the gap and this spectrum markedly.", "The onsets share the error of HSE06's gap. We have no test on such magnets, and in our tests on four magnetic dioxides of actinides HSE06 missed the measured gap by 0.3 eV on average.", "The remaining notes are on the crystal's structure and ground state.", "A partly filled 5f shell has several states in r²SCAN, and a calculation can end in one that is up to 0.1 eV per atom above the lowest, with another gap and another ranking of the magnetic orders.", "r²SCAN puts the filled 5f levels of plutonium too high and the empty ones too low, so the real gap may be much wider than r²SCAN's, as it was by 1.5 to 2 eV in our tests of three dioxides.", "The ground state's two gaps alone don't show whether spin–orbit coupling has inverted the bands.", "With spin–orbit coupling a gap in r²SCAN is usually too narrow, unless the bands are inverted, so it needn't be nearer the real one than the gap without.", "r²SCAN can choose the wrong magnetic order, or give one to a crystal that really has none."], "caution": "Some of these results are doubtful; see the notes after them.", "values": {"refractive_index_at_long_wavelengths": 1.91, "electronic_permittivity": 3.64, "refractive_index_at_589_nm": 1.97, "refractive_index_at_589_nm_by_polarisation": {"across c": 1.98, "along c": 1.95}, "birefringence_at_long_wavelengths": 0.003, "birefringence_at_589_nm": 0.028, "abbe_number": null, "onset_of_direct_absorption_at_1_per_μm_eV": 3.9, "onset_above_band_gap_eV": 1.38, "onset_of_direct_absorption_at_10_per_μm_eV": 3.94, "direct_absorption_at_589_nm_per_μm": 0, "efficiency_of_an_ideal_solar_cell_0.5_μm_thick_by_direct_absorption_percent": 0.3}, "structure": {"cell": {"a": 4.311, "c": 13.021}, "sites": [["K", "4e", 0, 0, 0.3524], ["Pu", "2a", 0, 0, 0], ["O", "4c", 0, 0.5, 0], ["O", "4e", 0, 0, 0.1445]], "relaxed_in": "r²SCAN", "starting_structure": "a calculated one from the Materials Project"}, "ground_state": {"method": "r²SCAN", "program": "dft", "energy_above_hull_meV_per_atom": 0, "magnetic_order": "antiferromagnetic"}, "notes_on_the_results": {"notes": ["Spin–orbit coupling takes much of r²SCAN's gap, so this spectrum, which lacks it, may be far from the real one.", "Every transition is moved up by 2.03 eV, which makes the least direct gap 2.77 eV, as in HSE06. The band gap in HSE06 is 2.52 eV, and without phonons nothing is absorbed between the two.", "The transition across r²SCAN's least direct gap is forbidden or nearly so: its Kane energy 2|p|²/m is under 0.01 eV. No transition at that point up to 3.0 eV higher has a mean Kane energy of 1 eV.", "Direct absorption that is under 1 per μm, but can still matter in a thick piece, begins at the least direct gap of 2.77 eV.", "Some polarisation reaches 1 per μm at 3.73 eV, and at 3.90 eV all of them do, a spread of 0.17 eV. By axis, it is first reached at 3.90 eV across c and 3.73 eV along c. In between, the strongest absorption falls back to 1.2 per μm, at 3.90 eV.", "Up to 10 eV, the mean ε₂, smoothed by 0.1 eV, has 5 peaks, of which the lowest in energy and the most prominent are 2.9 at 4.6 eV, 3.0 at 5.9 eV, 3.9 at 6.8 eV and 2.8 at 7.6 eV.", "The mean index rises by 0.0488 from 656 to 486 nm, for an Abbe number of 19.8, which doesn't count, since with phonons the crystal would absorb some of that light across its indirect gap.", "Sunlight (AM1.5G) offers 5.9 mA/cm² above the band gap of 2.52 eV, of which a film 500 nm thick on a mirror, with no reflection at its front, absorbs 0.1 by direct transitions. With only the radiative loss of a perfect absorber with that gap, a film's efficiency would be 0.3%. That is as uncertain as the absorption near the edge.", "The shift exceeds the gap that it corrects, so the strength of the absorption near the edge is uncertain. Where that absorption is strong, the index is uncertain too, even at long wavelengths. In a magnet one shift for all transitions is crude, and those within an ion's own shell, which colour many such crystals, are missing. With Pu, spin–orbit coupling could lower the edge by anything from almost nothing to about 1.2 eV, and no value from this spectrum is corrected for that. If p, d or f levels of Pu form a band edge, spin–orbit coupling mixes them, which can brighten a weak or forbidden transition, though not one that parity forbids, and can shrink the spread between polarisations. r²SCAN misplaces the f levels of Pu, so the transitions from or to them are unreliable.", "The remaining notes are on the crystal's structure and ground state.", "The ground state's moments on plutonium are the spins alone, without the orbital moments that spin–orbit coupling brings. The real moments on plutonium, and their order, may be quite different, or they may vanish."]}, "run_times": {"this_property": ["HSE06 single point with band energies, 2 runs (14 atoms, 36 k-points, bands at 5 k-points, spin-polarised): 85 s to 2.2 min each on 16 vCPUs (Intel Xeon 6975P-C).", "PBEsol+U single point, 2 runs (14 atoms, 3×3×3 k-mesh, spin-polarised): 6 to 11 s each on 4 vCPUs (Intel Xeon 6975P-C).", "PBEsol+U search for the lowest filling of the orbitals (14 atoms, 3×3×3 k-mesh, spin-polarised, light settings): 45 s on 4 vCPUs (Intel Xeon 6975P-C).", "r²SCAN single point with independent-particle optics, 2 runs (14 atoms, 400 k-points, spin-polarised): 47 s (1 k-point for the optics, 44 empty bands) and 23 min (73 empty bands, k·p interpolation between the k-points) on 16 vCPUs (Intel Xeon).", "Together these used 7.3 vCPU-hours."]}}